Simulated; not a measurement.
{"formula": "KLi2CuI4", "space_group": "I-42m", "property": "effective masses", "method": {"name": "r²SCAN+rVV10 without spin–orbit coupling or phonons, as the bare bands' conductivity masses, averaged over each edge's carriers at 300 K", "program": "The DFT code and BoltzTraP2 26.3.1", "known_error": "We have no test on bands as narrow as its holes', whose masses depend strongly on the functional, and whose real carriers often hop as small polarons, while in our tests the electrons' masses of 12 semiconductors were 8% off HSE06's."}, "notes": ["A carrier's mass is the harmonic mean over directions.", "The distance to the next band is the least at one k-point, among the states within 0.1 eV of the edge.", "A density-of-states mass gives the effective density of states at 300 K, and can lie under the conductivity mass where a band isn't parabolic.", "Spin–orbit coupling on its heavy atoms can change the masses markedly.", "Coordinates of k are in the reciprocal axes of the conventional cell.", "The remaining notes are on the crystal's structure and ground state.", "r²SCAN binds monovalent Cu in halides too weakly against divalent Cu and the metal, by 0.3 to 0.5 eV for each Cu atom in our tests against measurement. So it makes the real CuCl, CuBr and CuI unstable, and halides with less Cu too stable.", "r²SCAN+rVV10 puts Cu's and Ag's filled d levels too high, so such a compound's gap is typically 1 to 2 eV too narrow, and can close."], "caution": "Some of these results are doubtful; see the notes after them.", "values": {"electron_mass_mₑ": 0.33, "electron_density_of_states_mass_mₑ": 0.32, "effective_density_of_conduction_states_at_300_K_per_cm3": 4.5e+18, "conduction_bottom_at": "Γ", "distance_to_the_next_conduction_band_eV": 0.82, "hole_mass_mₑ": 21, "hole_masses_by_direction_mₑ": {"in the ab plane": 26, "along c": 15}, "hole_density_of_states_mass_mₑ": 15, "effective_density_of_valence_states_at_300_K_per_cm3": 1.5e+21, "valence_top_at": "zone-boundary point k = (0, 0, 1)", "distance_to_the_next_valence_band_eV": 0.0}, "structure": {"cell": {"a": 7.547, "c": 9.005}, "sites": [["K", "2a", 0, 0, 0], ["Li", "4d", 0, 0.5, 0.25], ["Cu", "2b", 0, 0, 0.5], ["I", "8i", 0.2038, 0.2038, 0.342]], "relaxed_in": "r²SCAN+rVV10", "starting_structure": "a calculated one from the Alexandria database"}, "ground_state": {"method": "r²SCAN+rVV10", "program": "dft", "energy_above_hull_meV_per_atom": 52, "magnetic_order": "none"}, "notes_on_the_results": {"notes": ["HSE06 puts the valence top at Γ, so the holes' masses may differ from these."]}, "run_times": {"this_property": ["r²SCAN+rVV10 single point with band energies, 3 runs (8 atoms, 45 k-points): from 10 s (bands at 27 k-points) to 28 s (bands at 43 k-points) on 4 vCPUs (Intel Xeon), summing to 51 s.", "r²SCAN+rVV10 single point with band energies, 3 runs (8 atoms, 45 k-points): from 12 s (bands at 121 k-points) to 27 s (bands at 320 k-points) on 16 vCPUs (Intel Xeon), summing to 54 s.", "BoltzTraP2, band interpolation and Boltzmann transport (8 atoms, 5 bands, 190 irreducible k-points): 8 s on 4 vCPUs (Intel Xeon).", "Together these used 18 vCPU-minutes."]}}